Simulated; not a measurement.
{"formula": "K2PaV2O7", "space_group": "C2/m", "property": "band gap", "method": {"name": "HSE06, without phonons or spin–orbit coupling, but for the values that name the coupling", "program": "dft", "known_error": "In our tests on seven magnetic oxides of Ti or V, HSE06's gap was 0.9 to 2.2 eV wider than the measured one."}, "notes": ["The least direct gap is taken within one spin.", "HSE06 can hold up moments and open a false gap in a compound that is really a metal, as many with one d electron or a mixed valence are.", "That is with the moments along c, and is only an estimate, since a magnet's band edges may be other states in the two methods.", "Coordinates of k are in the reciprocal axes of the conventional cell.", "The remaining notes are on the crystal's structure and ground state.", "Few compounds of Pa have been made, so a missing competing phase is likelier than usual.", "r²SCAN+U can choose the wrong magnetic order, or give one to a crystal that really has none.", "A U can give moments to a compound with one d electron that really has none, as it does the metal SrVO₃, and VO₂, whose ions really pair.", "With a U, an order of the d orbitals can distort a crystal far more than it really does."], "caution": "The crystal's structure or ground state is in some doubt; see the notes after the results.", "structure": {"cell": {"a": 10.205, "b": 6.085, "c": 6.901, "beta": 107.22}, "sites": [["K", "4i", 0.2884, 0, 0.7265], ["Pa", "2a", 0, 0, 0], ["V", "4i", 0.3704, 0, 0.2587], ["O", "2d", 0, 0.5, 0.5], ["O", "4i", 0.1955, 0, 0.2669], ["O", "8j", 0.0941, 0.2513, 0.8687]], "relaxed_in": "r²SCAN+U (U = 1 eV on V)", "starting_structure": "a calculated one from the Alexandria database"}, "values": {"band_gap_eV": 1.03, "gap_type": "indirect", "valence_top_at": "zone-boundary point k = (1, 0, 0)", "conduction_bottom_at": "zone-boundary point k = (0, 0, 0.5)", "least_direct_gap_eV": 1.21, "least_direct_gap_at": "zone-boundary point k = (0, 0, 0.5)", "band_gap_with_spin_orbit_eV": 1.03, "sizes_of_the_largest_moments_within_atomic_spheres_μB": {"V": 1.07}}, "ground_state": {"method": "r²SCAN+U", "program": "dft", "energy_above_hull_meV_per_atom": 118, "band_gap_eV": 0.26, "band_gap_with_spin_orbit_eV": 0.26, "magnetic_order": "ferromagnetic", "kind_of_order_is_decided_in_this_method": false}, "notes_on_the_results": {"notes": ["Both edges belong to the majority spin.", "Spin–orbit coupling doesn't change the gap in r²SCAN+U on this structure, and so is taken not to change HSE06's.", "The coupling changes the ground state's gap by at most a third, and on average narrows its direct gaps by under a third of the least one, so the bands are taken not to be inverted by it.", "The remaining notes are on the crystal's structure and ground state.", "The crystal's relaxation moved far from the starting structure.", "The crystal's relaxation began in space group R-3m with 12 atoms in the primitive cell, and didn't keep that symmetry.", "The magnetic order is undecided, since the lowest states are too close to rank with confidence."]}, "run_times": {"this_property": ["HSE06 single point with band energies, 2 runs (12 atoms, 36 k-points, bands at 5 k-points, spin-polarised): 1.9 to 2.4 min each on 16 vCPUs (Intel Xeon)."]}}